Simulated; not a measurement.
{"material": "P6₃/mmc Pt₂B(0001) on I4/mcm Nb₅Ge₃(110)", "family": "joints between two conductors", "design": {"substrate": "Nb5Ge3", "film": "Pt2B", "fit": 1}, "method": "One abrupt interface between two stoichiometric slabs in vacuum, at 0 K, with the film strained to the substrate. Each crystal was relaxed beforehand in r²SCAN+rVV10 in VASP. The learned potential PET-MAD ranked its faces and endings, and with D3 chose the arrangement, and but for a ferromagnet set the film's thinning and inner displacements and each slab's far face, which DFT holds as they are. r²SCAN+rVV10 in our DFT code (PAW, 480 eV, dipole correction) relaxed up to 6 Å on each side of the interface, and the same atoms of each slab alone, for up to three pairs of endings. The values are those of the pair with the highest work of separation less what its two cuts cost in the potential.", "check_against_measurements": {"summary": "The works were compared with published values for 30 pairs. The 6 pairs of solid elements, whose values rest on estimated surface energies, were 0.27 J/m² off (root mean square), but the 24 of a metal on a carbide, nitride or boride, mostly measured as liquid drops and then raised by 28% (the median by which the solid metals' calculated surface energies exceed their liquids' measured surface tensions), were 1.3 J/m² too high on average, and their differences hardly beat predicting none (1.15 against 1.26 J/m²). The work functions of 41 faces, nearly all of elements, were 0.31 eV off, and 0.11 eV too low on average. Works between other compounds, and the distance, are unchecked. About a fifth of the library was added after this comparison: most of its magnets, ordered alloys and semimetals, every crystal of over 24 atoms, and those with Pr, Nd or a noble gas.", "properties": {"work of separation": {"bar": "missed, with an error in a change of 1.18 J/m², against a bar of 0.45 and 1.44 for predicting no change", "least_change_taken_as_resolved": "1.45 J/m²"}, "contact potential": {"bar": "missed, with an error in a change of 0.41 eV, against a bar of 0.30 and 0.82 for predicting no change", "least_change_taken_as_resolved": "0.45 eV"}}}, "warnings": ["Nothing tests whether the two crystals would react, or whether this interface could be grown. Other faces, endings or oxygen contents can give very different values."], "caution": "Some of these results are doubtful; see the notes after them.", "substrate": {"formula": "Nb5Ge3", "space_group": "I4/mcm", "lattice_lengths_A": [10.162, 10.162, 5.123], "face": "(110)", "cells_in_the_ending": 1, "outer_planes_before_relaxing": "Nb₂Ge, Nb₂ at 1.1 Å, Nb₂Ge₂ at 2.5 Å", "bare_work_function_eV": 3.91}, "film": {"formula": "Pt2B", "space_group": "P6_3/mmc", "lattice_lengths_A": [2.923, 2.923, 10.326], "face": "(0001)", "cells_in_the_ending": 1, "outer_planes_before_relaxing": "Pt, B at 1.4 Å, Pt at 2.8 Å", "bare_work_function_eV": 5.43}, "fit": "5 cells of Pt₂B(0001) on 1 of Nb₅Ge₃(110), with [1-100] along [001], in 36.8 Å² and 77 atoms; the film is strained by +1.2% and −1.7% in the plane and +0.4% along its normal", "values": {"work_of_separation_J_per_m2": 4.41, "shortest_distance_across_A": 2.57, "contact_potential_eV": 1.52}, "standard_errors": {}, "definitions": {"work_of_separation_J_per_m2": "The energy to part the interface into two relaxed slabs, with the film still strained.", "shortest_distance_across_A": "The shortest distance between an atom of the substrate and one of the film.", "contact_potential_eV": "The film's work function less the substrate's, on the bare faces that join."}, "search": ["the learned potential PET-MAD, with D3's dispersion, relaxed 30 placings of 3 pairs of endings, and has a work of separation of 4.40 J/m² for this one", "Nb₅Ge₃ ends, before relaxing and in one cell of its face, in Nb₂Ge, Nb₂ at 1.1 Å, Nb₂Ge₂ at 2.5 Å", "Pt₂B ends, before relaxing and in one cell of its face, in Pt, B at 1.4 Å, Pt at 2.8 Å"], "other_endings": ["in the same DFT with Nb₅Ge₃ ending in Ge, Nb₂Ge at 1.1 Å, Nb₂ at 2.1 Å, which ranks 0.74 J/m² behind: contact potential +0.85 eV and work of separation 3.63 J/m²", "in the same DFT with Nb₅Ge₃ ending in Ge₂, Nb₂Ge at 1.1 Å, Nb₂ at 2.1 Å, which ranks 1.36 J/m² behind: contact potential +0.59 eV and work of separation 3.06 J/m²"], "bonding": "shortest distance across 2.57 Å (Pt–Ge, the film's atom first); contacts within 1.17 times their covalent radii and 0.7 Å of both atoms' shortest: Pt–Ge 5.4 per nm² at 2.57–2.58 Å, Pt–Nb 32.6 per nm² at 2.73–3.00 Å", "structure": {"cell_A": [[5.123, 0.0, 0.0], [2.562, 7.185, 0.0], [0.0, 0.0, 43.2]], "symbols": "Ge Ge Nb Nb Ge Nb Nb Nb Nb Ge Ge Nb Nb Ge Nb Nb Ge Ge Nb Nb Ge Nb Nb Nb Nb Ge Ge Nb Nb Ge Nb Nb Pt B Pt Pt B Pt Pt B Pt Pt B Pt Pt B Pt Pt B Pt Pt B Pt Pt B Pt Pt B Pt Pt B Pt Pt B Pt Pt B Pt Pt B Pt Pt B Pt Pt B Pt", "substrate_atoms": 32, "positions_from_the_learned_potential_A": [[3.84, 0.0, 7.44], [1.28, 0.0, 7.43], [2.57, 5.07, 8.49], [2.57, 2.12, 8.49], [5.12, 3.59, 8.56], [5.12, 1.07, 9.59], [5.13, 6.11, 9.59], [3.85, 3.59, 10.98], [6.39, 3.59, 10.98], [2.56, 5.97, 11.0], [2.56, 1.22, 11.0], [5.12, 6.14, 12.46], [5.12, 1.05, 12.46], [5.12, 3.59, 13.37], [2.56, 2.14, 13.54], [2.56, 5.04, 13.54], [1.28, 0.0, 14.59], [3.84, 0.0, 14.59], [5.12, 5.04, 15.63], [5.12, 2.15, 15.63], [2.57, 3.59, 15.81], [2.56, 1.06, 16.72], [2.56, 6.12, 16.72], [6.39, 3.59, 18.18], [3.84, 3.59, 18.21], [5.13, 5.99, 18.14], [5.13, 1.19, 18.14], [2.58, 6.17, 19.67], [2.58, 1.02, 19.66], [2.46, 3.59, 20.55], [5.07, 2.1, 20.6], [5.08, 5.08, 20.6], [2.98, 5.03, 35.77], [7.22, 6.47, 34.42], [2.98, 5.04, 32.96], [7.21, 6.47, 30.58], [2.96, 5.04, 29.19], [7.21, 6.48, 27.8], [3.0, 5.08, 25.47], [7.4, 6.57, 23.9], [3.07, 4.96, 22.67], [5.54, 6.47, 35.77], [2.1, 0.72, 34.42], [5.54, 6.48, 32.96], [2.08, 0.73, 30.58], [5.52, 6.47, 29.19], [2.08, 0.73, 27.8], [5.67, 6.48, 25.15], [2.18, 0.68, 23.92], [6.45, 6.96, 21.98], [2.98, 2.15, 35.77], [2.1, 3.6, 34.42], [2.98, 2.16, 32.96], [2.08, 3.6, 30.58], [2.96, 2.16, 29.19], [2.08, 3.6, 27.8], [2.98, 2.13, 25.47], [2.15, 3.61, 24.22], [3.05, 2.23, 22.68], [0.42, 0.72, 35.77], [4.66, 2.16, 34.42], [0.42, 0.73, 32.96], [4.65, 2.16, 30.58], [0.4, 0.73, 29.19], [4.64, 2.16, 27.8], [0.52, 0.74, 25.23], [4.64, 2.21, 24.19], [1.33, 0.22, 21.96], [5.54, 3.59, 35.77], [4.66, 5.03, 34.42], [5.54, 3.6, 32.96], [4.65, 5.04, 30.58], [5.52, 3.6, 29.19], [4.64, 5.04, 27.8], [5.55, 3.62, 25.54], [4.65, 5.0, 24.15], [5.61, 3.58, 22.85]], "relaxed_positions_A": [[3.84, 0.0, 7.44], [1.28, 0.0, 7.43], [2.57, 5.07, 8.49], [2.57, 2.12, 8.49], [5.12, 3.59, 8.56], [5.12, 1.07, 9.59], [5.13, 6.11, 9.59], [3.85, 3.59, 10.98], [6.39, 3.59, 10.98], [2.56, 5.97, 11.0], [2.56, 1.22, 11.0], [5.12, 6.14, 12.46], [5.12, 1.05, 12.46], [5.12, 3.59, 13.37], [2.56, 2.14, 13.54], [2.56, 5.04, 13.54], [1.28, 0.0, 14.59], [3.84, 0.0, 14.59], [5.13, 5.06, 15.64], [5.15, 2.13, 15.63], [2.58, 3.59, 15.81], [2.57, 1.06, 16.74], [2.58, 6.13, 16.73], [6.43, 3.59, 18.19], [3.88, 3.59, 18.2], [5.17, 5.97, 18.18], [5.15, 1.21, 18.17], [2.67, 6.17, 19.66], [2.62, 1.03, 19.66], [2.56, 3.6, 20.56], [5.14, 2.07, 20.67], [5.12, 5.12, 20.68], [2.86, 4.98, 35.84], [7.11, 6.43, 34.49], [2.86, 4.99, 33.03], [7.09, 6.43, 30.65], [2.85, 4.99, 29.26], [7.09, 6.43, 27.87], [2.83, 5.09, 25.5], [7.11, 6.56, 23.99], [2.91, 4.96, 22.71], [5.43, 6.42, 35.84], [1.99, 0.68, 34.49], [5.43, 6.43, 33.03], [1.97, 0.68, 30.65], [5.41, 6.43, 29.26], [1.97, 0.68, 27.87], [5.48, 6.46, 25.32], [2.0, 0.65, 24.01], [6.56, 7.06, 21.97], [2.86, 2.11, 35.84], [1.99, 3.55, 34.49], [2.86, 2.12, 33.03], [1.97, 3.56, 30.65], [2.85, 2.12, 29.26], [1.97, 3.56, 27.87], [2.81, 2.1, 25.5], [2.0, 3.6, 24.27], [2.96, 2.23, 22.71], [0.3, 0.67, 35.84], [4.55, 2.12, 34.49], [0.3, 0.68, 33.03], [4.53, 2.12, 30.65], [0.29, 0.68, 29.26], [4.53, 2.12, 27.87], [0.35, 0.72, 25.34], [4.5, 2.18, 24.25], [1.43, 0.14, 22.02], [5.43, 3.55, 35.84], [4.55, 4.99, 34.49], [5.43, 3.56, 33.03], [4.53, 4.99, 30.65], [5.41, 3.56, 29.26], [4.53, 4.99, 27.87], [5.39, 3.59, 25.59], [4.51, 5.01, 24.23], [5.49, 3.59, 22.92]], "largest_force_eV_per_A": 0.068}, "notes_on_the_results": {"known_limit": "The crystals have begun to react or mix, which the values include, where atoms have lost at least half of their shortest bonds to their own crystal and are bonded to the other: 2 Pt of Pt₂B (from B to Nb). Where a line on other endings gives only their values, their warnings weren't printed. Such an ending may have a field, charge in its bands, next to no gap or rearranged atoms, as about half of those in a test of junctions did.", "warnings": ["The interface has rearranged, moving an atom of Pt in Pt₂B by 1.5 Å. The work includes that, and another search could end elsewhere."]}, "run_times": ["structure search with the learned potential PET-MAD and D3 (77 atoms): 232 s on 16 vCPUs (AMD EPYC).", "r²SCAN+rVV10 relaxation of a slab in our DFT code, 7 runs (32 to 77 atoms): 38 to 174 s each on 16 vCPUs (AMD EPYC, Intel Xeon).", "r²SCAN+rVV10 single point of a slab in our DFT code, 7 runs (32 to 77 atoms): 33 to 204 s each on 16 vCPUs (AMD EPYC, Intel Xeon)."]}